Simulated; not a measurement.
{"formula": "Cs2ZnGe3Se8", "space_group": "P2_12_12_1", "property": "relaxed structure and ground state", "method": {"name": "rev-vdW-DF2", "program": "VASP 6.6.1", "in_general": "The crystal is relaxed with density functional theory in VASP, a plane-wave PAW code, using rev-vdW-DF2, a nonlocal van der Waals functional, with spin. DFT starts from a learned potential's guess (PET-MAD or PET-OMat) where that lies near the starting structure, and from the starting structure too where the guess goes far. A few collinear magnetic orders are tried wherever a moment survives, and the relaxation keeps the starting symmetry unless such an order lowers it. All this is at 0 K, for perfectly ordered crystals, without zero-point energy, spin–orbit coupling or a Hubbard U. VASP gives the energies, forces and stresses, and our own optimiser moves the atoms and the cell, with the stress corrected for the finite cutoff."}, "structure": {"cell": {"a": 7.6, "b": 12.424, "c": 17.825}, "sites": [["Cs", "4a", 0.2465, 0.184, 0.3472], ["Cs", "4a", 0.2473, 0.1193, 0.9483], ["Zn", "4a", 0.0092, 0.9989, 0.6522], ["Ge", "4a", 0.0074, 0.5201, 0.3475], ["Ge", "4a", 0.2374, 0.5523, 0.6782], ["Ge", "4a", 0.2374, 0.565, 0.0172], ["Se", "4a", 0.0071, 0.8915, 0.048], ["Se", "4a", 0.0105, 0.9004, 0.2616], ["Se", "4a", 0.0189, 0.1167, 0.7652], ["Se", "4a", 0.0238, 0.1205, 0.5409], ["Se", "4a", 0.2383, 0.3628, 0.6431], ["Se", "4a", 0.2429, 0.1322, 0.1503], ["Se", "4a", 0.2396, 0.3715, 0.8432], ["Se", "4a", 0.2401, 0.3755, 0.0516]], "relaxed_in": "rev-vdW-DF2", "starting_structure": "a measured one from the Crystallography Open Database", "before_relaxation": {"space_group": "P2_12_12_1", "cell": {"a": 7.576, "b": 12.619, "c": 17.654}, "sites": [["Cs", "4a", 0.2452, 0.1851, 0.3484], ["Cs", "4a", 0.2486, 0.1255, 0.9464], ["Zn", "4a", 0.0125, 0.9973, 0.6516], ["Ge", "4a", 0.0114, 0.5195, 0.3476], ["Ge", "4a", 0.2362, 0.549, 0.679], ["Ge", "4a", 0.2377, 0.5607, 0.0168], ["Se", "4a", 0.003, 0.8973, 0.0482], ["Se", "4a", 0.0045, 0.9037, 0.2612], ["Se", "4a", 0.0162, 0.1115, 0.7648], ["Se", "4a", 0.0212, 0.1159, 0.5392], ["Se", "4a", 0.2362, 0.367, 0.6411], ["Se", "4a", 0.2372, 0.1281, 0.1502], ["Se", "4a", 0.2383, 0.3751, 0.8447], ["Se", "4a", 0.241, 0.379, 0.0536]]}}, "values": {"volume_Å3_per_atom": 30.05, "density_g_per_cm3": 4.66, "formation_energy_eV_per_atom": -0.64, "band_gap_eV": 1.15, "least_direct_gap_eV": 1.15, "magnetic_order": "none"}, "measured": ["Measured at an unlisted temperature: a = 7.576 Å, b = 12.619 Å and c = 17.654 Å (Morris et al., Chemistry of Materials, 2013; COD 4001807). The relaxed volume is 0.3% smaller. In the measured cell, the relaxed fractional coordinates put every atom within 0.09 Å of its measured place."], "notes_on_the_results": {"notes": ["Relaxed Cs₂ZnGe₃Se₈: space group P2_12_12_1, 56 atoms in the primitive cell, 30.05 Å³ per atom, 4.66 g/cm³", "Neighbours: Cs1 has 11 Se at 3.57 to 4.39 Å, 1 Cs at 4.18 Å and 5 Ge at 4.35 to 4.64 Å [2 more Se at 5.10 to 5.18 Å]. Cs2 has 9 Se at 3.60 to 3.86 Å. Zn has 4 Se (1 at 2.47, 2 at 2.49 and 1 at 2.50 Å) [ZnSe₄ tetrahedron, angles 99 to 117°]. Ge1, Ge2 and Ge3 have 4 Se at 2.33 to 2.46 Å [GeSe₄ tetrahedron, angles 97 to 116°]. Se1, Se2 and Se8 have 2 Ge at 2.41 to 2.46 Å (83 to 100° apart) and 3 Cs at 3.68 to 4.24 Å. Se3 has 1 Ge at 2.33 Å, 1 Zn at 2.49 Å (Ge–Se–Zn 97°) and 3 Cs (1 at 3.70, 1 at 3.80 and 1 at 4.39 Å). Se4 has 1 Ge at 2.34 Å, 1 Zn at 2.50 Å (Ge–Se–Zn 98°) and 3 Cs (1 at 3.78, 1 at 3.82 and 1 at 3.92 Å). Se5 has 2 Ge at 2.42 and 2.44 Å (83° apart) and 2 Cs at 3.79 and 3.91 Å. Se6 has 1 Ge at 2.36 Å, 1 Zn at 2.49 Å (Ge–Se–Zn 103°) and 2 Cs at 3.57 and 3.60 Å. Se7 has 1 Ge at 2.35 Å, 1 Zn at 2.47 Å (Ge–Se–Zn 105°) and 1 Cs at 3.65 Å. The shortest Ge–Ge distance is 3.22 Å and Zn–Ge 3.62 Å.", "Formation energy: −0.640 eV per atom, from bcc Cs (space group Im-3m), hcp Zn (space group P6_3/mmc), Ge (space group Fd-3m) and trigonal Se (space group P3_121).", "Magnetism: no moments survive from a start with parallel spins.", "Band gap (rev-vdW-DF2): 1.15 eV, direct, at Γ."]}, "run_times": {"this_calculation": ["The learned potential PET-MAD, first guess at the structure, which DFT may not use (56 atoms): 11 s on 4 vCPUs (Intel Xeon).", "VASP, rev-vdW-DF2 single point, 2 runs (56 atoms): 11 min (4 k-points, spin-polarised, light settings) and 12 min (12 k-points) on 32 vCPUs (Intel Xeon).", "The learned potential PET-OMat, finite-difference Hessian to precondition DFT's relaxation (56 atoms): 27 s on 4 vCPUs (AMD EPYC).", "VASP, rev-vdW-DF2 relaxation (56 atoms, 4 k-points, 7 steps): 50 min on 32 vCPUs (AMD EPYC).", "VASP, rev-vdW-DF2 single point with band energies (56 atoms, 8 k-points, bands at 31 k-points): 45 min on 32 vCPUs (Intel Xeon).", "Together these used 63 vCPU-hours."]}}